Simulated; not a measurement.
{"formula": "Tl3Ca2UTe6", "space_group": "C2/m", "property": "refractive index and optical absorption", "method": {"name": "r²SCAN+rVV10 by independent particles, moved to HSE06's gap, without excitons, local fields, phonons or spin–orbit coupling", "program": "dft", "known_error": "We have no test on magnets, and in our tests on 54 other crystals with direct gaps over 1.2 eV, it missed the refractive index measured below the gap by 3% on average."}, "notes": ["Spin–orbit coupling, which is left out, splits a partly filled f shell, and may change the gap and this spectrum markedly.", "The onsets share the error of HSE06's gap. We have no test on such magnets, and in our tests on four magnetic dioxides of actinides HSE06 missed the measured gap by 0.3 eV on average.", "The remaining notes are on the crystal's structure and ground state.", "A partly filled 5f shell has several states in r²SCAN, and a calculation can end in one that is up to 0.1 eV per atom above the lowest, with another gap and another ranking of the magnetic orders.", "The ground state's moments on uranium are the spins alone, without the orbital moments that spin–orbit coupling brings. The real moments on uranium, and their order, may be quite different, or they may vanish.", "With moments on an open 5f shell, the gap in r²SCAN+rVV10 was typically one to two thirds of HSE06's in our tests, both without spin–orbit coupling, which may narrow them.", "r²SCAN+rVV10 can choose the wrong magnetic order, or give one to a crystal that really has none."], "caution": "The crystal's structure or ground state is in some doubt; see the notes after the results.", "structure": {"cell": {"a": 7.75, "b": 13.37, "c": 8.407, "beta": 107.67}, "sites": [["Tl", "2a", 0, 0, 0], ["Tl", "4g", 0, 0.3296, 0], ["Ca", "4h", 0, 0.1656, 0.5], ["U", "2d", 0, 0.5, 0.5], ["Te", "4i", 0.2588, 0, 0.7235], ["Te", "8j", 0.2303, 0.3418, 0.7163]], "relaxed_in": "r²SCAN+rVV10", "starting_structure": "a calculated one from the Alexandria database"}, "values": {"refractive_index_at_long_wavelengths": 3.2, "electronic_permittivity": 10.2, "refractive_index_at_589_nm": 3.01, "refractive_index_at_589_nm_by_polarisation": {"at 33° from a": 2.79, "at 32° from b": 2.87, "nearly perpendicular to the ab plane": 3.32}, "birefringence_at_long_wavelengths": 0.196, "birefringence_at_589_nm": 0.533, "abbe_number": null, "onset_of_direct_absorption_at_1_per_μm_eV": 1.0, "onset_above_band_gap_eV": 0.41, "onset_of_direct_absorption_at_10_per_μm_eV": 1.28, "direct_absorption_at_589_nm_per_μm": 17, "efficiency_of_an_ideal_solar_cell_0.5_μm_thick_by_direct_absorption_percent": 14.2}, "ground_state": {"method": "r²SCAN+rVV10", "program": "dft", "energy_above_hull_meV_per_atom": 8, "magnetic_order": "antiferromagnetic"}, "notes_on_the_results": {"notes": ["Every transition is moved up by 0.27 eV, which makes the least direct gap 0.90 eV, as in HSE06. The band gap in HSE06 is 0.59 eV, and without phonons nothing is absorbed between the two.", "The transition across r²SCAN+rVV10's least direct gap is weak: its Kane energy 2|p|²/m is 0.17 eV, as a mean over polarisations. The first transition at that point whose mean Kane energy is 1 eV or more lies 2.87 eV higher.", "Some polarisation reaches 1 per μm at 0.96 eV, and at 1.16 eV all of them do, a spread of 0.19 eV. The first polarisation lies at 21° from c and the last at 33° from b, 89° apart.", "Up to 8 eV, the mean ε₂, smoothed by 0.1 eV, has peaks of 5.4 at 1.4 eV, 5.8 at 1.9 eV and 16 at 4.9 eV.", "Light of 589 nm lies above the direct gap, so the index there is the real part of a complex one, which we haven't tested and which can change fast with the wavelength. The mean index doesn't rise from 656 nm to 486, where it is 3.27 and 3.14, so it has no Abbe number.", "Sunlight (AM1.5G) offers 62.7 mA/cm² above the band gap of 0.59 eV, of which a film 500 nm thick on a mirror, with no reflection at its front, absorbs 48.7 by direct transitions. With only the radiative loss of a perfect absorber with that gap, a film's efficiency would be 14.2%.", "In a magnet one shift for all transitions is crude, and those within an ion's own shell, which colour many such crystals, are missing. With Tl and uranium, spin–orbit coupling could lower the edge by anything from almost nothing to about 1.2 eV, and no value from this spectrum is corrected for that. If p, d or f levels of Tl, uranium and Te form a band edge, spin–orbit coupling mixes them, which can brighten a weak or forbidden transition, though not one that parity forbids, and can shrink the spread between polarisations. r²SCAN+rVV10 misplaces the f levels of uranium, so the transitions from or to them are unreliable.", "The remaining notes are on the crystal's structure and ground state.", "The ground state's band edges weren't searched for again with spin–orbit coupling, so its gap with that may be too wide."]}, "run_times": {"this_property": ["HSE06 single point with band energies, 2 runs (24 atoms, 12 k-points, bands at 8 k-points, spin-polarised): 60 to 74 min each on 32 vCPUs (Intel Xeon).", "PBEsol+U single point, 2 runs (24 atoms, 4 k-points, spin-polarised): 56 s to 5.7 min each on 4 vCPUs (Intel Xeon).", "PBEsol+U search for the lowest filling of the orbitals (24 atoms, 4 k-points, spin-polarised, light settings): 8.4 min on 4 vCPUs (Intel Xeon).", "r²SCAN+rVV10 single point with independent-particle optics (24 atoms, 120 k-points, 185 empty bands, k·p interpolation between the k-points, spin-polarised): 1.9 h on 32 vCPUs (Intel Xeon).", "r²SCAN+rVV10 single point with independent-particle optics (24 atoms, 120 k-points, 1 k-point for the optics, 84 empty bands, spin-polarised): 19 min on 16 vCPUs (Intel Xeon).", "Together these used 138 vCPU-hours."]}}